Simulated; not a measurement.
{"formula": "FeVSe4", "space_group": "Cm", "property": "electric field gradients and quadrupole couplings", "method": {"name": "r²SCAN+rVV10", "program": "dft", "known_error": "In our tests on 74 crystals, none a known magnet or with a U, 83 quadrupole couplings lay typically 10% from the measured ones, but small ones can be far off, and in four salts with nearly degenerate d orbitals Fe's Mössbauer splittings were mostly 1.6 to 3 times too large."}, "notes": ["The gradients are for atoms at rest. Vzz is the tensor's principal value of largest size. A coupling is the size of eQVzz/h, for the isotope's tabulated quadrupole moment Q (Stone, IAEA, INDC(NDS)-0833, 2021). A site's number counts its element's sites in the structure's order.", "The gradients are those of the magnetic state, whose order, uneven filling of the orbitals or slight distortion can give a site a gradient or an asymmetry that the structure's symmetry forbids. Where it makes a site's atoms differ, the largest is given. An NQR line leaves out the hyperfine field of that order, which would split it.", "The remaining notes are on the crystal's structure and ground state.", "Without a U, r²SCAN+rVV10 can turn an insulating sulfide or selenide with moments into a metal, as r²SCAN did GaV₄S₈ in our tests, though most such metals had no gap in HSE06 either.", "r²SCAN+rVV10 can give a metal moments that are too large, or that the real one lacks, and can choose the wrong order."], "caution": "Some of these results are doubtful; see the notes after them.", "structure": {"cell": {"a": 12.999, "b": 3.359, "c": 5.803, "beta": 112.02}, "sites": [["Fe", "2a", 0, 0, 0], ["V", "2a", 0.4899, 0, 0.5878], ["Se", "2a", 0.1, 0, 0.4524], ["Se", "2a", 0.3926, 0, 0.1125], ["Se", "2a", 0.6322, 0, 0.987], ["Se", "2a", 0.8555, 0, 0.5949]], "relaxed_in": "r²SCAN+rVV10", "starting_structure": "a guess, made by putting other elements into another crystal's structure, and relaxing or resizing it with learned potentials"}, "values": {"sites": {"Fe": {"Vzz_1e21_V_per_m2": -8.79, "asymmetry": 0.16}, "V": {"Vzz_1e21_V_per_m2": -4.69, "asymmetry": 0.65, "Vzz_axis": "at 21° to its shortest bond (to Se)", "isotope": "51V", "quadrupole_coupling_size_MHz": 5.9, "highest_NQR_line_MHz": 1.21}, "Se1": {"Vzz_1e21_V_per_m2": 11.9, "asymmetry": 0.81}, "Se2": {"Vzz_1e21_V_per_m2": -15.2, "asymmetry": 0.44}, "Se3": {"Vzz_1e21_V_per_m2": -16.5, "asymmetry": 0.11}, "Se4": {"Vzz_1e21_V_per_m2": 11.6, "asymmetry": 0.59}}}, "ground_state": {"method": "r²SCAN+rVV10", "program": "dft", "energy_above_hull_meV_per_atom": 45, "magnetic_order": "ferrimagnetic", "kind_of_order_is_decided_in_this_method": false}, "notes_on_the_results": {"notes": ["By Löwdin's projections, V's d orbitals hold 3.86 electrons, and dxy + dx²−y² − (dxz + dyz)/2 − dz² is −0.24, with z along the axis of Vzz. These counts move charge from anions to cations, so they compare only between sites with like neighbours, and to about 0.03 electron. A positive imbalance makes Vzz more positive, but uneven p orbitals, which aren't counted, often outweigh it.", "At Fe, Se1, Se2, Se3 and Se4, a coarser mesh of k-points may change the gradient by up to a quarter, or by 0.04 × 10²¹ V/m² where it is small.", "Where the asymmetry is near 1, Vzz's sign and axis say little.", "The remaining notes are on the crystal's structure and ground state.", "The magnetic order is undecided, since the lowest states are too close to rank with confidence."]}, "run_times": {"this_property": ["r²SCAN+rVV10 single point with electric field gradients, 2 runs (6 atoms, spin-polarised): 1.9 min (1,728 k-points) and 4.0 min (3,456 k-points) on 16 vCPUs (AMD EPYC).", "r²SCAN+rVV10 single point (6 atoms, 864 k-points, spin-polarised): 93 s on 16 vCPUs (AMD EPYC).", "Together these used 2.0 vCPU-hours."]}}